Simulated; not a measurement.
{"formula": "CuNiO2", "space_group": "C2/m", "property": "magnetic ground state among collinear orders", "method": {"name": "r²SCAN+U (U = 2.4 eV on Ni)", "program": "dft", "known_error": "On oxides and halides with a U in our tests, it told rightly whether a magnet has a net moment or is an antiferromagnet in 158 of 184, missed measured ordered moments by 0.3 μB on average, and gave an order to 10 of 11 that really have none. Its competing phases and elements may have used one too. Put on one zero, their energies agreed within 0.13 meV per atom in nine of ten, but about one magnetic run in fifty ended in another state."}, "notes": ["The moments are spins alone, and a site's is that within a sphere whose radius is about 0.4 of its atom's shortest bond.", "r²SCAN binds monovalent Cu in oxides too weakly against divalent Cu and the metal, by about 0.1 eV for each Cu atom in our test against measurement. So it makes Cu₂O unstable against CuO and Cu, though the real one is stable."], "caution": "Some of these results are doubtful; see the notes after them.", "structure": {"cell": {"a": 5.47, "b": 2.825, "c": 5.603, "beta": 117.26}, "sites": [["Cu", "2a", 0, 0, 0], ["Ni", "2c", 0, 0, 0.5], ["O", "4i", 0.4201, 0, 0.7312]], "relaxed_in": "r²SCAN+U (U = 2.4 eV on Ni)", "starting_structure": "a calculated one from the Materials Project"}, "values": {"magnetic_order": "antiferromagnetic", "kind_of_order_is_decided_in_this_method": true, "net_moment_μB_per_formula_unit": 0.0, "site_moments_μB": {"Cu": [0.6, -0.6], "Ni": [1.64, -1.64], "O": [0.12, -0.12]}, "list_of_orders": [{"order": "the ground state's order (spins opposed in all of the Cu–Ni pairs at 2.79 Å, none of the Cu–Cu pairs at 2.82 Å, all at 3.10 Å and all of the Cu–Ni pairs at 3.97 Å)", "energy_meV_per_magnetic_atom": -104}, {"order": "spins opposed in all of the Cu–Ni pairs at 2.79 Å, none of the Cu–Cu pairs at 2.82 Å, half at 3.10 Å and all of the Cu–Ni pairs at 3.97 Å", "energy_meV_per_magnetic_atom": -102}, {"order": "spins opposed in none of the Cu–Ni pairs at 2.79 Å, all of the Cu–Cu pairs at 2.82 Å, half at 3.10 Å and all of the Cu–Ni pairs at 3.97 Å", "energy_meV_per_magnetic_atom": -100}, {"order": "Cu opposed to Ni (spins opposed in all of the Cu–Ni pairs at 2.79 Å, none of the Cu–Cu pairs at 2.82 Å, none at 3.10 Å and all of the Cu–Ni pairs at 3.97 Å)", "energy_meV_per_magnetic_atom": -96}, {"order": "parallel spins", "energy_meV_per_magnetic_atom": 0}]}, "ground_state": {"method": "r²SCAN+U", "program": "dft", "energy_above_hull_meV_per_atom": 31}, "notes_on_the_results": {"notes": ["By their coarse meshes of k-points, the list's energies can be several meV off.", "Spins are opposed in all of the Cu–Ni pairs at 2.80 Å and in none of the Cu–Cu pairs at 2.83 Å. The spins form alternating (1 0 −1) layers, 2.4 Å apart. The pairs that O bridges at over 140° are Cu–O–Ni at 3.98 Å (158°), all opposed.", "This is the lowest state found from 11 collinear starts. The list's distances and energies, per Cu or Ni atom, are from rougher runs with fewer k-points, on the structure relaxed from parallel spins. With the two compared states relaxed and with the full k-points, this state lies 110 meV per Cu or Ni atom below parallel spins. The list leaves out further states, from −58 up.", "By our own fit to the orders' energies, the couplings compete. So a non-collinear order, which this search leaves out, is likely to be lower.", "The crystal has moments on Cu, which has no U, and in our tests on such compounds the gap in r²SCAN+U was typically a third of HSE06's."]}}